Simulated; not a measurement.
{"formula": "Sc5Ti", "space_group": "Cmmm", "property": "electric field gradients and quadrupole couplings", "method": {"name": "r²SCAN", "program": "dft", "known_error": "In our tests on 74 crystals, none a known magnet or with a U, 83 quadrupole couplings lay typically 10% from the measured ones, but small ones can be far off, and in four salts with nearly degenerate d orbitals Fe's Mössbauer splittings were mostly 1.6 to 3 times too large."}, "notes": ["The gradients are for atoms at rest. Vzz is the tensor's principal value of largest size. A coupling is the size of eQVzz/h, for the isotope's tabulated quadrupole moment Q (Stone, IAEA, INDC(NDS)-0833, 2021). A site's number counts its element's sites in the structure's order.", "The gradients are those of the magnetic state, whose order, uneven filling of the orbitals or slight distortion can give a site a gradient or an asymmetry that the structure's symmetry forbids. Where it makes a site's atoms differ, the largest is given. An NQR line leaves out the hyperfine field of that order, which would split it.", "The remaining notes are on the crystal's structure and ground state.", "r²SCAN can give a metal moments that are too large, or that the real one lacks, and can choose the wrong order."], "caution": "Some of these results are doubtful; see the notes after them.", "values": {"sites": {"Sc1": {"Vzz_1e21_V_per_m2": 1.15, "asymmetry": 0.1, "Vzz_axis": "along b", "isotope": "45Sc", "quadrupole_coupling_size_MHz": 6.12, "highest_NQR_line_MHz": 1.31}, "Sc2": {"Vzz_1e21_V_per_m2": 0.5, "asymmetry": 0.61, "Vzz_axis": "along a", "isotope": "45Sc", "quadrupole_coupling_size_MHz": 2.69, "highest_NQR_line_MHz": 0.553}, "Sc3": {"Vzz_1e21_V_per_m2": -0.73, "asymmetry": 0.62, "Vzz_axis": "along a", "isotope": "45Sc", "quadrupole_coupling_size_MHz": 3.87, "highest_NQR_line_MHz": 0.797}, "Ti": {"Vzz_1e21_V_per_m2": 0.35, "asymmetry": 0.87, "isotope": "49Ti", "quadrupole_coupling_size_MHz": 2.1, "highest_NQR_line_MHz": 0.414}}}, "structure": {"cell": {"a": 4.791, "b": 12.473, "c": 4.791}, "sites": [["Sc", "2a", 0, 0, 0], ["Sc", "4i", 0, 0.3357, 0], ["Sc", "4j", 0, 0.1644, 0.5], ["Ti", "2c", 0.5, 0, 0.5]], "relaxed_in": "r²SCAN", "starting_structure": "a calculated one from the Alexandria database"}, "ground_state": {"method": "r²SCAN", "program": "dft", "energy_above_hull_meV_per_atom": 108, "magnetic_order": "ferromagnetic"}, "notes_on_the_results": {"notes": ["At Ti, a coarser mesh of k-points may change the gradient by up to a quarter, or by 0.04 × 10²¹ V/m² where it is small.", "Where the asymmetry is near 1, Vzz's sign and axis say little."]}, "run_times": {"this_property": ["r²SCAN single point with electric field gradients, 2 runs (6 atoms, spin-polarised): 65 s (1,408 k-points) and 1.8 min (2,880 k-points) on 16 vCPUs."]}}